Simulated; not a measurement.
{"step": "NH2* → NH* + H*", "face": "tetragonal MoSi₂(112)", "about": "Part of a network of reactions for the thermal atomic layer deposition of MoSi2 on itself. The slab was cut from the crystal at rev-vdW-DF2's lattice (a = 3.215, c = 7.867 Å), and is 8.3 Å thick, with its lowest 57% of atoms held and Si outermost. In rev-vdW-DF2 it had the lowest surface energy of 19 endings of 9 low-index faces that aren't polar, each in its smallest cell, at chemical potentials midway between those of the film's equilibria with its two neighbouring solids. In rev-vdW-DF2's tests of this slab with Cl, CO and an adatom, a finer k-mesh than the energies' moved an energy of adsorption by up to 0.02 eV (1.8%), a wider cell (where the site was the same) by 0.03 eV (2.3%), and more held layers by 0.09 eV (7.4%), where the percentages are of those energies' mean size. Its outer atoms shift off their symmetric places, in patterns that lie within 0.02 eV a cell of one another. The film is taken to be this form of the crystal, though it may grow in another, or be amorphous.", "method": "Plane-wave PAW DFT in our DFT code. rev-vdW-DF2 made the structures and vibrations, from starts that learned potentials proposed, and r²SCAN+rVV10, optB88-vdW and RPBE are single points on those structures. optB88-vdW is close kin to rev-vdW-DF2, so their agreement shows little, and RPBE has no dispersion, so it binds large fragments too weakly. A star marks what is adsorbed. Each fragment is alone in its cell on a clean face, where a film that grows is crowded and rough. Energies are electronic, with no zero-point energy unless they say so. The slab is Mo24Si60, with its lowest 48 atoms held, in a cell of 1.24 nm² by 22.5 Å, with a dipole correction. Its k-mesh is 2×2 shifted for structures and 3×3 for energies, which are extrapolated from a Gaussian smearing of 0.2 eV. Each energy had a search for lower electronic states. rev-vdW-DF2's also tested for a magnet, and the other methods have spin only where it found one. Wavenumbers are with the slab held still, so by the reduced mass the stretch of a bond to one of its atoms is too low, by up to about half where that atom is much the lighter. Reactants and products are each at their lowest found, and apart, from runs that aren't among those timed here. Atoms count as bonded within 1.22 times the sum of their covalent radii plus 0.1 Å, and hollows of different stacking aren't told apart.", "search": "The learned potential PET-MAD began 18 scans and 40 guesses with the bonds half made, and refined the lowest, which it also tried at 24 other places. Another learned potential climbed from 32 copies of the lowest tops. DFT tried 4 of the lowest paths, and a lower one may exist. Moves between sites and conformers are taken to be faster than the step. One calculator jumped between all these structures, which is the likely cause of any warning on its trajectory's energy.", "known_errors": ["Against 15 barriers of small molecules on Ru, Rh, Ir and NiAl, derived from measurements (three are those of functionals that match molecular beams, one of them RPBE), the mean absolute error was 0.41 eV (46% of the mean size) in rev-vdW-DF2, 0.50 (55%) in r²SCAN+rVV10, 0.35 (39%) in optB88-vdW and 0.16 (18%) in RPBE. On average rev-vdW-DF2 put the 7 from the gas 0.56 eV (77%) too low, the 5 splittings on the surface 0.29 eV (31%) too low and the 3 recombinations 0.28 eV (22%) too high. In rev-vdW-DF2, 29 differences between them of over 0.2 eV (0.87 on average) were 58% off, and 86% had the right sign. So rev-vdW-DF2 missed our pass mark (0.2 eV and 25%, with differences under 50% off and 85% right in sign). RPBE met it. Trends between faces are barely tested. No measured case had a halogen, a precursor or a large ligand, or was on Mo or a silicide.", "A random 162 steps were searched again on PET-MAD alone, about three times as hard and from another seed. In rev-vdW-DF2 its top was over 0.1 eV lower (about 14% of a typical barrier) in 24, and that much higher in 11. Only 10 of the lower ones were converged saddles that lead to the products, and those were at most 0.5 eV lower.", "As a test of the program alone, VASP made r²SCAN+rVV10 single points on the same structures for 1099 steps of smaller fragments without spin. Its barriers differed from our DFT code's by a mean 0.004 eV (0.6% of their mean size), and by at most 0.03."], "outcome": "The top is a saddle that was converged on DFT's forces, with a negative curvature along its mode. DFT relaxations from its two sides gave the structures before and after it. Those could stop at 0.05 eV/Å, so either may be a shelf and no true minimum.", "top_above_the_reactants_eV": {"rev-vdW-DF2": 1.67, "r²SCAN+rVV10": 1.74, "optB88-vdW": 1.73, "RPBE": 1.92, "range": "0.25 eV, 14% of their mean size (0.07 eV without RPBE)"}, "reaction_energy_eV": {"rev-vdW-DF2": -0.12, "r²SCAN+rVV10": -0.12, "optB88-vdW": -0.15, "RPBE": 0.11, "range": "0.26 eV, 208% of their mean size (0.03 eV without RPBE)", "signs": "differ, but only by RPBE's"}, "rates": {"about": "By transition-state theory, at kT/h over the highest in free energy of the top and the two sides, with no tunnelling, diffusion or count of equivalent paths. Where two fragments meet, a constant is per site, and is to be multiplied by both coverages. The adsorbate's atoms vibrate harmonically on a rigid slab, with imaginary modes and those under 50 cm⁻¹ raised to that, which understates the entropy of what is loosely bound.", "°C": [200, 300, 400], "forward": {"rev-vdW-DF2_zero_point_change_to_the_top_eV": -0.17, "rev-vdW-DF2_prefactor_over_the_top_at_300_°C_per_s": "1.0e+12", "log10_rate_constant_per_s": {"rev-vdW-DF2": [-4.0, -1.2, 0.8], "r²SCAN+rVV10": [-4.7, -1.8, 0.3], "optB88-vdW": [-4.6, -1.7, 0.3], "RPBE": [-6.6, -3.3, -1.1], "range": [2.6, 2.1, 1.9], "range_without_RPBE": [0.7, 0.6, 0.5]}}, "backward": {"rev-vdW-DF2_zero_point_change_to_the_top_eV": -0.1, "rev-vdW-DF2_prefactor_over_the_top_at_300_°C_per_s": "1.2e+13", "log10_rate_constant_per_s": {"rev-vdW-DF2": [-5.1, -1.8, 0.4], "r²SCAN+rVV10": [-5.7, -2.3, 0.0], "optB88-vdW": [-6.0, -2.6, -0.2], "RPBE": [-5.2, -1.9, 0.3], "range": [0.9, 0.8, 0.6], "range_without_RPBE": [0.9, 0.8, 0.6]}}}, "in_rev-vdW-DF2": {"apart": {"NH2*": "N to 1 Si", "H*": "H to 1 Si", "NH*": "N to 1 Mo and 2 Si"}, "along_the_path": {"before": {"eV_against_the_top_on_the_structures_mesh": -1.33, "parting_N1–H2_Å": 1.02, "bonded": "N to 1 Mo and 1 Si"}, "top": {"eV_against_the_top_on_the_structures_mesh": 0.0, "parting_N1–H2_Å": 1.56, "bonded": "N to 1 Mo and 1 Si; H to 1 Si"}, "after": {"eV_against_the_top_on_the_structures_mesh": -0.47, "parting_N1–H2_Å": 2.54, "bonded": "N to 1 Mo and 1 Si; H to 2 Si"}}, "at_the_top": {"bonds_to_the_slab_Å": {"N1–Si(s)": [1.7], "N1–Mo(s)": [2.29], "H2–Si(s)": [1.75]}, "own_bonds_Å": {"N1–H3": 1.02}, "bader_charge_e": -1.23, "bader_charges_e": {"N1": -1.54, "H2": -0.07, "H3": 0.38}, "work_function_eV": {"clean": 4.58, "with_it": 4.36}, "d_band_centre_of_the_bonded_atoms_when_clean_eV": -0.28, "largest_move_of_a_slab_atom_Å": 0.44, "wavenumbers_cm-1": "1152i 305 329 572 697 712 739 1119 3418", "structure_Å": "N1 0.00 0.00 0.80; H2 -1.48 0.33 0.42; H3 0.39 0.19 1.72; Mo(s) 1.13 0.59 -1.10; Si(s) -0.05 -1.47 -0.06; Si(s) -2.87 -0.29 -0.45"}}, "run_times": ["a search for a fragment's poses with the learned potential PET-MAD (87 atoms): 140 s on 16 vCPUs (AMD EPYC).", "a search for a step's saddles with the learned potential PET-MAD (87 atoms): 944 s on 16 vCPUs (AMD EPYC).", "rev-vdW-DF2 search for a saddle and its ends in our DFT code, with the learned potential PET-MAD choosing the steps, 2 runs (87 atoms): 451 to 782 s each on 16 vCPUs (AMD EPYC).", "rev-vdW-DF2 relaxation of a slab in our DFT code (84 atoms): 23 s on 16 vCPUs (AMD EPYC).", "rev-vdW-DF2 single point on a slab in our DFT code, with a search for lower electronic states, 3 runs (84 to 87 atoms): 14 to 225 s each on 16 vCPUs (AMD EPYC).", "r²SCAN+rVV10 single point on a slab in our DFT code, with a search for lower electronic states, 2 runs (84 to 87 atoms): 67 to 139 s each on 16 vCPUs (AMD EPYC).", "optB88-vdW single point on a slab in our DFT code, with a search for lower electronic states, 2 runs (84 to 87 atoms): 36 to 55 s each on 16 vCPUs (AMD EPYC).", "RPBE single point on a slab in our DFT code, with a search for lower electronic states, 2 runs (84 to 87 atoms): 15 to 32 s each on 16 vCPUs (AMD EPYC).", "searches for saddles and their ends with a learned potential, and not DFT (87 atoms): 18 s on one shared H100.", "rev-vdW-DF2 force constants of an adsorbate by finite differences in our DFT code (87 atoms): 383 s on 16 vCPUs (AMD EPYC)."]}